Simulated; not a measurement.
{"formula": "MgAg", "space_group": "Pm-3m", "property": "relaxed structure and ground state", "method": {"name": "MS2", "program": "VASP 6.6.1", "in_general": "The crystal is relaxed with density functional theory in VASP, a plane-wave PAW code, using MS2, a meta-GGA functional, with spin. DFT starts from a learned potential's guess (PET-MAD or PET-OMat) where that lies near the starting structure, and from the starting structure too where the guess goes far. A few collinear magnetic orders are tried wherever a moment survives, and the relaxation keeps the starting symmetry unless such an order lowers it. All this is at 0 K, for perfectly ordered crystals, without zero-point energy, spin–orbit coupling, a Hubbard U or long-range dispersion forces. VASP gives the energies, forces and stresses, and our own optimiser moves the atoms and the cell, with the stress corrected for the finite cutoff. In our tests, runs on one structure settled in states up to 0.17 eV per atom apart, and volumes were up to 8% too small."}, "values": {"volume_Å3_per_atom": 17.78, "density_g_per_cm3": 6.17, "formation_energy_eV_per_atom": -0.235, "band_gap_eV": 0.0, "magnetic_order": "none"}, "structure": {"cell": {"a": 3.289}, "sites": [["Mg", "1a", 0, 0, 0], ["Ag", "1b", 0.5, 0.5, 0.5]], "relaxed_in": "MS2", "starting_structure": "a measured one from the Crystallography Open Database", "before_relaxation": {"space_group": "Pm-3m", "cell": {"a": 3.311}, "sites": [["Mg", "1a", 0, 0, 0], ["Ag", "1b", 0.5, 0.5, 0.5]]}}, "measured": ["Measured at an unlisted temperature: a = 3.311 Å (Matsuo et al., Scripta Metallurgica, 1978; COD 1509456). The relaxed volume is 2.0% smaller."], "notes_on_the_results": {"notes": ["Relaxed MgAg: space group Pm-3m, 2 atoms in the primitive cell, 17.78 Å³ per atom, 6.17 g/cm³", "Neighbours: Mg has 8 Ag at 2.85 Å and 6 Mg at 3.29 Å. Ag has 8 Mg at 2.85 Å and 6 Ag at 3.29 Å.", "Formation energy: −0.235 eV per atom, from hcp Mg (space group P6_3/mmc) and fcc Ag (space group Fm-3m).", "Magnetism: no moments. No lower state came from starting with parallel spins.", "Band gap (MS2): none, so it is a metal. The density of states at the Fermi level, averaged over about 0.1 eV, is 0.28 per eV per atom."]}, "run_times": {"this_calculation": ["The learned potential PET-MAD, first guess at the structure, which DFT may not use (2 atoms): 14 s on 4 vCPUs (Intel Xeon).", "VASP, MS2 single point, 3 runs (2 atoms, light settings): from 13 s (1,024 k-points) to 39 s (1,024 k-points, spin-polarised) on 4 vCPUs (AMD EPYC), summing to 79 s.", "The learned potential PET-OMat, finite-difference Hessian to precondition DFT's relaxation, 2 runs (2 atoms): 8 to 13 s each on 4 vCPUs.", "VASP, MS2 relaxation, 2 runs (2 atoms, 3 steps): 43 s (1,372 k-points) and 2.1 min (3,456 k-points) on 4 vCPUs (AMD EPYC).", "VASP, MS2 single point with band energies (2 atoms, 1,372 k-points, bands at 118 k-points): 63 s on 4 vCPUs (AMD EPYC).", "Together these used 23 vCPU-minutes."]}}